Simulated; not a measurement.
{"molecule": "HfCp2(OH)2", "what": "How bis(cyclopentadienyl)dihydroxohafnium ionises, takes up an electron and breaks into ions, in the gas", "formula": "C10H12HfO2", "ligands": {"Cp": "cyclopentadienyl", "OH": "hydroxo"}, "about": "Each species is calculated as one molecule in vacuum, in its lowest form found. Molecules are chosen to fill series, and some have never been made.", "series": ["The ions of Hf(OH)2X2, in the gas", "The ions of HfCp2X2, in the gas", "The ions of HfCpₙ(OH)2, in the gas", "The ions of HfCp₄₋ₙ(OH)ₙ, in the gas", "The ions of HfCp2(OH)ₙ, in the gas", "Ions by the loss of X from Hf(OH)2X2, in the gas", "Ions by the loss of Cp from HfCp2X2, in the gas", "Ions by the loss of Cp from HfCp2(OH)ₙ, in the gas", "Ions by the loss of OH from Hf(OH)2X2, in the gas", "Ions by the loss of X from HfCp2X2, in the gas", "Ions by the loss of OH from HfCpₙ(OH)2, in the gas", "Ions by the loss of OH from HfCp₄₋ₙ(OH)ₙ, in the gas"], "method": {"program": "PySCF 2.15.1, with density fitting. Our own code converges most of its orbitals, by direct minimisation, moves the atoms, and does some of its sums in a faster order.", "structures": "Relaxed in ωB97X-D3(BJ) and def2-TZVP (def2-SVP on C and H past 12 atoms), with core potentials beyond Kr, and with diffuse s and p functions for an anion. Differences of its forces gave the harmonic vibrations. Hirshfeld's charges and spins rest on spherical, spin-restricted Hartree–Fock atoms in their ground configurations, with fractional fillings.", "search": "A neutral's shapes, conformers and spins were searched with the learned potential OrbMol-v2, and then with DFT. Each ion was relaxed in its likely spins, first in def2-SVP, from the neutral's structure, from forms that the potential proposed and, with up to 8 atoms, from stretched and bent ones. It's the lowest form that any start reached, even if its bonds changed. Other isomers weren't searched for, and may lie lower.", "energies": "Differences of single points on those structures, with all electrons and scalar relativity (X2C), in x2c-TZVPPall with diffuse s, p and d functions (on H, x2c-TZVPall with a diffuse s). Each electronic state is the lowest found in ωB97X-D3(BJ), and the other methods start from it. Open shells are unrestricted, and so is a singlet where that was found to lower it. The main method is ωB97M-V, whose VV10 term is added after convergence, and B2GP-PLYP is a double hybrid. Each species has the spin that is lowest in ωB97M-V, unless all three other functionals put another lower. PBE0, and r²SCAN more so, tend to spread a hole or an extra electron too widely, which makes such ions too stable. An anion counts only if it holds its electron, in ωB97M-V and at its own structure, since the energy of one that doesn't depends on the basis.", "shared_terms": "Every method's value includes the same spin–orbit shift, from two-component X2C with Boettger's screening, in a split-valence basis, with 30% exact and 70% non-collinear Slater exchange, whose spin part is scaled where a transition metal's spin would otherwise change. In tests that scaling itself lowered a state by up to 0.14 eV (2% of an ionisation energy), and which states had it isn't recorded. The shift can also miss much of a degenerate level's lowering, which matters most in small radicals of heavy metals. Adiabatic values and thresholds are for 0 K, with the same unscaled zero-point energies. Vertical ones have none. An affinity is positive where the anion lies below the neutral.", "neutrals_whose_search_was_refined_in_PBE0-D3(BJ)_in_dft": ["HfCp2(OH)2", "HfCp(OH)2", "Cp", "HfCp2(OH)", "OH"]}, "checks_against_measurements": ["On 24 measured vertical ionisation energies of transition metals' compounds (d⁰ and d¹⁰ halides and oxides, metallocenes and two carbonyls), ωB97M-V is off by a mean of 0.22 eV (2.3%), which passes the limit of 5% that was set beforehand, as do its trends. It had no case like this one, so this counts as unchecked.", "On 23 measured adiabatic ionisation energies of transition metals' compounds (small oxides, carbonyls, Cp compounds and three monofluorides), ωB97M-V is off by a mean of 0.22 eV (2.9%), which passes the limit of 5% that was set beforehand, as do its trends. It had no case like this one, so this counts as unchecked.", "On 36 measured adiabatic electron affinities of transition metals' compounds (mostly oxides and carbonyls, with only two halides), ωB97M-V is off by a mean of 0.20 eV (9.8%), which passes the limit of 12% that was set beforehand, as do its trends. It had no case like this one, so this counts as unchecked.", "On 14 measured vertical detachment energies (two thirds of them of metal halides' closed-shell anions), ωB97M-V is off by a mean of 0.13 eV (2.7%), but that is too few to judge. It gave no value for 1 more. Its mean signed error is -2.0%, and its largest is 0.22 eV. Its differences between related molecules are 17% off, and 5 of the 5 that are clearly not zero have the right sign. The other methods' mean errors are PBE0-D3(BJ) 11.1% on 14, r²SCAN-D4 15.0% on 14, B2GP-PLYP-D3(BJ) 5.4% on 14, CCSD(T) 1.2% on 14.", "On 16 measured thresholds of dissociative ionisation (of halomethanes, three hydrides and three carbonyls), ωB97M-V is off by a mean of 0.25 eV (2.1%), which passes the limit of 3% that was set beforehand, as do its trends. It had no case like this one, so this counts as unchecked.", "Vertical affinities and the other thresholds have no check of their own."], "check_of_the_search": "120 of these molecules, of up to 25 atoms, were drawn at random and calculated again from other starts, with twice the search. Of 63 main-group ones, 59 kept their ionisation energies and adiabatic affinity within 0.05 eV (about 0.5% of an ionisation energy), and in 1 a value changed by over 0.2 eV or only one search found the ion. Of 57 with a transition metal, 54 kept their ionisation energies and adiabatic affinity within 0.05 eV (about 0.5% of an ionisation energy), and in none a value changed by over 0.2 eV or only one search found the ion.", "check_in_a_second_code": "Psi4 1.11 repeated ωB97M-V's single points for 56 small molecules drawn at random, from its own first guess and with no search for the electronic state. Of 99 adiabatic ionisation energies and affinities, 88 agree within 0.02 eV (about 0.2% of an ionisation energy, or 1% of an affinity), and 9 differ by over 0.1 eV. In 8 of those Psi4's total energies are the higher, as they would be if it stopped in a higher state. The median difference is 0.3 meV. ", "doubts": ["Some of these results are doubtful; see the notes after them."], "ionisation": {"vertical_ionisation_energy": {"eV": {"ωB97M-V": 8.44, "PBE0-D3(BJ)": 8.12, "r²SCAN-D4": 7.92, "B2GP-PLYP-D3(BJ)": 8.27}, "agreement": "They agree on its sign, and span 0.52 eV (6% of ωB97M-V's).", "of_which_eV": {"spin–orbit": 0.0}}, "adiabatic_ionisation_energy": {"eV": {"ωB97M-V": 7.78, "PBE0-D3(BJ)": 7.59, "r²SCAN-D4": 7.46, "B2GP-PLYP-D3(BJ)": 7.75}, "agreement": "They agree on its sign, and span 0.32 eV (4% of ωB97M-V's).", "of_which_eV": {"zero-point": -0.08, "spin–orbit": -0.03}}, "the_ion's_relaxation_from_the_neutral's_structure_in_ωB97M-V_eV": -0.55, "the_orbital_that_is_emptied_in_ωB97M-V": {"percent_on": {"C 2p": 83, "O 2p": 8, "Hf 5d": 6}, "rms_radius_Å": 2.6, "without_that_electron_it_is_a": "doublet"}}, "attachment": {"adiabatic_electron_affinity": {"eV": {"ωB97M-V": -0.52, "PBE0-D3(BJ)": -0.42, "r²SCAN-D4": -0.37, "B2GP-PLYP-D3(BJ)": -0.51}, "agreement": "They agree on its sign, and span 0.15 eV (29% of ωB97M-V's).", "of_which_eV": {"zero-point": 0.1, "spin–orbit": -0.01}}, "anion's_vertical_detachment_energy": {"eV": {"ωB97M-V": 0.17, "PBE0-D3(BJ)": 0.27, "r²SCAN-D4": 0.32, "B2GP-PLYP-D3(BJ)": 0.17}, "agreement": "They agree on its sign, and span 0.15 eV (88% of ωB97M-V's).", "of_which_eV": {"spin–orbit": 0.0}}, "the_extra_electron's_orbital_in_the_relaxed_anion_in_ωB97M-V": {"percent_on": {"Hf 5d": 51, "C 2p": 31, "beyond the free atoms' filled and partly filled shells": 8}, "rms_radius_Å": 2.1, "without_that_electron_it_is_a": "singlet"}, "notes": ["At the neutral's structure, HfCp2(OH)2⁻ isn't bound in these calculations, so no vertical affinity is given.", "In ωB97M-V the anion lies above the neutral and a free electron, so it's at best metastable."]}, "breaking": {"a_threshold_is": "The least energy that an electron has to bring, for two parts at rest in their lowest forms. An ion can appear later than that, since no barrier or rate of breaking is calculated, and attachment happens only at the molecule's resonances, which aren't calculated either. A negative threshold means that the step gives out energy. To break a bond into neutrals or an ion pair, an electron usually has to excite the molecule first, which can take several eV more than the energy given. Only the breaks that are listed were calculated, and another, such as one within a ligand or the loss of H2 or HX, may need less.", "breaks": [{"parts": [{"species": "HfCp(OH)2", "name": "(cyclopentadienyl)dihydroxohafnium", "spins": {"HfCp(OH)2": "doublet", "HfCp(OH)2⁺": "singlet", "HfCp(OH)2⁻": "singlet"}, "in_ωB97M-V_eV": {"adiabatic ionisation energy": 5.81, "adiabatic electron affinity": 0.06}}, {"species": "Cp", "name": "cyclopentadienyl radical", "spins": {"Cp": "doublet", "Cp⁺": "triplet", "Cp⁻": "singlet"}, "in_ωB97M-V_eV": {"adiabatic ionisation energy": 8.32, "adiabatic electron affinity": 1.78}}], "thresholds": [{"bond dissociation energy at 0 K": "HfCp2(OH)2 → HfCp(OH)2 + Cp", "eV": {"ωB97M-V": 3.74, "PBE0-D3(BJ)": 3.58, "r²SCAN-D4": 3.51, "B2GP-PLYP-D3(BJ)": 3.84}, "agreement": "They agree on its sign, and span 0.33 eV (9% of ωB97M-V's).", "of_which_eV": {"zero-point": -0.24, "spin–orbit": 0.0}}, {"dissociative ionisation": "e⁻ + HfCp2(OH)2 → HfCp(OH)2⁺ + Cp + 2 e⁻", "eV": {"ωB97M-V": 9.55, "PBE0-D3(BJ)": 9.44, "r²SCAN-D4": 9.46, "B2GP-PLYP-D3(BJ)": 9.67}, "agreement": "They agree on its sign, and span 0.23 eV (2% of ωB97M-V's).", "of_which_eV": {"zero-point": -0.19, "spin–orbit": -0.01}, "dissociation_energy_of_HfCp2(OH)2⁺_into_these_in_ωB97M-V_eV": 1.77}, {"dissociative ionisation": "e⁻ + HfCp2(OH)2 → HfCp(OH)2 + Cp⁺ + 2 e⁻", "eV": {"ωB97M-V": 12.05, "PBE0-D3(BJ)": 11.82, "r²SCAN-D4": 11.7, "B2GP-PLYP-D3(BJ)": 12.02}, "agreement": "They agree on its sign, and span 0.35 eV (3% of ωB97M-V's).", "of_which_eV": {"zero-point": -0.16, "spin–orbit": 0.0}, "dissociation_energy_of_HfCp2(OH)2⁺_into_these_in_ωB97M-V_eV": 4.28}, {"dissociative attachment": "e⁻ + HfCp2(OH)2 → HfCp(OH)2⁻ + Cp", "eV": {"ωB97M-V": 3.68, "PBE0-D3(BJ)": 3.5, "r²SCAN-D4": 3.45, "B2GP-PLYP-D3(BJ)": 3.67}, "agreement": "They agree on its sign, and span 0.23 eV (6% of ωB97M-V's).", "of_which_eV": {"zero-point": -0.31, "spin–orbit": 0.02}, "dissociation_energy_of_HfCp2(OH)2⁻_into_these_in_ωB97M-V_eV": 3.16}, {"dissociative attachment": "e⁻ + HfCp2(OH)2 → HfCp(OH)2 + Cp⁻", "eV": {"ωB97M-V": 1.95, "PBE0-D3(BJ)": 1.84, "r²SCAN-D4": 1.82, "B2GP-PLYP-D3(BJ)": 2.0}, "agreement": "They agree on its sign, and span 0.18 eV (9% of ωB97M-V's).", "of_which_eV": {"zero-point": -0.24, "spin–orbit": 0.0}, "dissociation_energy_of_HfCp2(OH)2⁻_into_these_in_ωB97M-V_eV": 1.44}, {"ion pair": "e⁻ + HfCp2(OH)2 → HfCp(OH)2⁺ + Cp⁻ + e⁻", "eV": {"ωB97M-V": 7.76, "PBE0-D3(BJ)": 7.71, "r²SCAN-D4": 7.77, "B2GP-PLYP-D3(BJ)": 7.84}, "agreement": "They agree on its sign, and span 0.13 eV (2% of ωB97M-V's).", "of_which_eV": {"zero-point": -0.18, "spin–orbit": -0.01}}]}, {"parts": [{"species": "HfCp2(OH)", "name": "bis(cyclopentadienyl)(hydroxo)hafnium", "spins": {"HfCp2(OH)": "doublet", "HfCp2(OH)⁺": "singlet", "HfCp2(OH)⁻": "singlet"}, "in_ωB97M-V_eV": {"adiabatic ionisation energy": 5.46, "adiabatic electron affinity": -0.05}}, {"species": "OH", "name": "hydroxyl radical", "spins": {"OH": "doublet", "OH⁺": "triplet", "OH⁻": "singlet"}, "in_ωB97M-V_eV": {"adiabatic ionisation energy": 12.98, "adiabatic electron affinity": 1.7}}], "thresholds": [{"bond dissociation energy at 0 K": "HfCp2(OH)2 → HfCp2(OH) + OH", "eV": {"ωB97M-V": 4.85, "PBE0-D3(BJ)": 4.66, "r²SCAN-D4": 4.73, "B2GP-PLYP-D3(BJ)": 4.87}, "agreement": "They agree on its sign, and span 0.21 eV (4% of ωB97M-V's).", "of_which_eV": {"zero-point": -0.16, "spin–orbit": 0.01}}, {"dissociative ionisation": "e⁻ + HfCp2(OH)2 → HfCp2(OH)⁺ + OH + 2 e⁻", "eV": {"ωB97M-V": 10.31, "PBE0-D3(BJ)": 10.16, "r²SCAN-D4": 10.34, "B2GP-PLYP-D3(BJ)": 10.33}, "agreement": "They agree on its sign, and span 0.18 eV (2% of ωB97M-V's).", "of_which_eV": {"zero-point": -0.13, "spin–orbit": -0.01}, "dissociation_energy_of_HfCp2(OH)2⁺_into_these_in_ωB97M-V_eV": 2.54}, {"dissociative ionisation": "e⁻ + HfCp2(OH)2 → HfCp2(OH) + OH⁺ + 2 e⁻", "eV": {"ωB97M-V": 17.83, "PBE0-D3(BJ)": 17.61, "r²SCAN-D4": 17.72, "B2GP-PLYP-D3(BJ)": 17.8}, "agreement": "They agree on its sign, and span 0.22 eV (1% of ωB97M-V's).", "of_which_eV": {"zero-point": -0.2, "spin–orbit": 0.01}, "dissociation_energy_of_HfCp2(OH)2⁺_into_these_in_ωB97M-V_eV": 10.05}, {"dissociative attachment": "e⁻ + HfCp2(OH)2 → HfCp2(OH)⁻ + OH", "eV": {"ωB97M-V": 4.9, "PBE0-D3(BJ)": 4.67, "r²SCAN-D4": 4.71, "B2GP-PLYP-D3(BJ)": 4.79}, "agreement": "They agree on its sign, and span 0.23 eV (5% of ωB97M-V's).", "of_which_eV": {"zero-point": -0.27, "spin–orbit": 0.0}, "dissociation_energy_of_HfCp2(OH)2⁻_into_these_in_ωB97M-V_eV": 4.39}, {"dissociative attachment": "e⁻ + HfCp2(OH)2 → HfCp2(OH) + OH⁻", "eV": {"ωB97M-V": 3.15, "PBE0-D3(BJ)": 3.08, "r²SCAN-D4": 3.12, "B2GP-PLYP-D3(BJ)": 3.13}, "agreement": "They agree on its sign, and span 0.07 eV (2% of ωB97M-V's).", "of_which_eV": {"zero-point": -0.16, "spin–orbit": 0.01}, "dissociation_energy_of_HfCp2(OH)2⁻_into_these_in_ωB97M-V_eV": 2.63}, {"ion pair": "e⁻ + HfCp2(OH)2 → HfCp2(OH)⁺ + OH⁻ + e⁻", "eV": {"ωB97M-V": 8.61, "PBE0-D3(BJ)": 8.58, "r²SCAN-D4": 8.73, "B2GP-PLYP-D3(BJ)": 8.59}, "agreement": "They agree on its sign, and span 0.15 eV (2% of ωB97M-V's).", "of_which_eV": {"zero-point": -0.12, "spin–orbit": -0.01}}]}], "notes": ["In ωB97M-V the lowest dissociative ionisation here is e⁻ + HfCp2(OH)2 → HfCp(OH)2⁺ + Cp + 2 e⁻, at 9.55 eV. It's the lowest in the other methods too.", "In ωB97M-V the lowest dissociative attachment here is e⁻ + HfCp2(OH)2 → HfCp(OH)2 + Cp⁻, at 1.95 eV. It's the lowest in the other methods too."]}, "structures": [{"species": "HfCp2(OH)2", "spin": "singlet", "in_ωB97X-D3(BJ)": {"parts": [{"part": "Hf", "count": 1, "Hirshfeld_charge_e": 0.6}, {"part": "Cp", "count": 2, "distances_Å": {"Hf–C": [2.519, 2.527, 2.53, 2.533, 2.542]}, "Hirshfeld_charge_e": -0.04}, {"part": "OH", "count": 2, "distances_Å": {"Hf–O": 1.996}, "Hirshfeld_charge_e": -0.26}], "angles_degrees": {"Cp–Hf–Cp": [129], "Cp–Hf–O": [103, 108], "O–Hf–O": [102]}, "zero_point_energy_eV": 5.351, "atoms_Å": "Hf 0.000 0.000 0.000; C -1.928 1.268 -1.031; C -2.418 0.686 0.174; C -2.439 -0.717 0.001; C -1.931 -1.010 -1.285; C -1.627 0.221 -1.929; H -1.806 2.333 -1.226; H -2.739 1.225 1.066; H -2.714 -1.449 0.758; H -1.793 -2.008 -1.703; H -1.205 0.337 -2.927; C 2.023 0.816 1.279; C 0.888 1.351 1.949; C 0.262 2.269 1.079; C 1.009 2.304 -0.134; C 2.106 1.424 0.005; H 2.710 0.066 1.671; H 0.542 1.077 2.945; H -0.634 2.849 1.298; H 0.787 2.915 -1.010; H 2.836 1.187 -0.766; O 1.175 -0.824 -1.387; H 0.873 -1.516 -1.979; O -0.099 -1.459 1.358; H 0.634 -1.681 1.936"}}, {"species": "HfCp2(OH)2⁺", "spin": "doublet", "⟨S²⟩_in_ωB97M-V": 0.77, "starts_relaxed": {"by the learned potential": 36, "by DFT": 3}, "in_ωB97X-D3(BJ)": {"parts": [{"part": "Hf", "count": 1, "Hirshfeld_charge_e": 0.67, "Hirshfeld_spin": 0.01}, {"part": "Cp", "count": 1, "distances_Å": {"Hf–C": [2.462, 2.483, 2.514, 2.529, 2.554]}, "Hirshfeld_charge_e": 0.2, "Hirshfeld_spin": 0.17}, {"part": "Cp", "count": 1, "distances_Å": {"Hf–C": [2.616, 2.634, 2.642, 2.693, 2.706]}, "Hirshfeld_charge_e": 0.48, "Hirshfeld_spin": 0.76}, {"part": "OH", "count": 2, "distances_Å": {"Hf–O": 1.916}, "Hirshfeld_charge_e": -0.17, "Hirshfeld_spin": 0.03}], "angles_degrees": {"Cp–Hf–Cp": [118], "Cp–Hf–O": [104, 106, 112, 113], "O–Hf–O": [102]}, "zero_point_energy_eV": 5.271, "atoms_Å": "Hf 0.000 0.000 0.000; C -1.348 1.695 -1.354; C -2.201 1.206 -0.314; C -2.418 -0.165 -0.543; C -1.686 -0.540 -1.711; C -1.031 0.612 -2.210; H -1.069 2.736 -1.514; H -2.638 1.797 0.492; H -3.025 -0.831 0.070; H -1.645 -1.540 -2.146; H -0.397 0.655 -3.096; C 1.365 2.312 -0.208; C 2.264 1.335 0.164; C 1.929 0.918 1.511; C 0.761 1.635 1.931; C 0.420 2.513 0.912; H 1.377 2.886 -1.135; H 3.097 0.952 -0.424; H 2.473 0.180 2.102; H 0.264 1.527 2.894; H -0.370 3.264 0.940; O 1.201 -1.172 -0.924; H 1.545 -1.801 -1.557; O -0.466 -1.047 1.535; H -0.898 -1.648 2.141"}}, {"species": "HfCp2(OH)2⁻", "spin": "doublet", "⟨S²⟩_in_ωB97M-V": 0.75, "starts_relaxed": {"by the learned potential": 36, "by DFT": 3}, "in_ωB97X-D3(BJ)": {"parts": [{"part": "Hf", "count": 1, "Hirshfeld_charge_e": 0.49, "Hirshfeld_spin": 0.48}, {"part": "Cp", "count": 2, "distances_Å": {"Hf–C": [2.481, 2.501, 2.502, 2.554, 2.556]}, "Hirshfeld_charge_e": -0.4, "Hirshfeld_spin": 0.22}, {"part": "OH", "count": 1, "distances_Å": {"Hf–O": 2.078}, "Hirshfeld_charge_e": -0.35, "Hirshfeld_spin": 0.03}, {"part": "OH", "count": 1, "distances_Å": {"Hf–O": 2.113}, "Hirshfeld_charge_e": -0.35, "Hirshfeld_spin": 0.04}], "angles_degrees": {"Cp–Hf–Cp": [132], "Cp–Hf–O": [108, 109], "O–Hf–O": [80]}, "zero_point_energy_eV": 5.25, "atoms_Å": "Hf 0.000 0.000 0.000; C 0.296 0.445 -2.499; C -0.662 -0.577 -2.398; C -1.812 -0.063 -1.724; C -1.544 1.311 -1.433; C -0.225 1.623 -1.890; H 1.315 0.323 -2.866; H -0.506 -1.617 -2.686; H -2.747 -0.595 -1.546; H -2.248 2.016 -0.996; H 0.272 2.591 -1.835; C -0.259 -0.359 2.513; C 0.681 0.674 2.371; C 0.046 1.789 1.752; C -1.322 1.428 1.539; C -1.512 0.084 1.988; H -0.038 -1.368 2.862; H 1.748 0.592 2.578; H 0.508 2.751 1.532; H -2.101 2.086 1.160; H -2.452 -0.468 2.007; O 2.067 -0.136 -0.154; H 2.276 -1.079 -0.129; O 0.249 -2.097 0.069; H -0.576 -2.580 0.159"}}], "notes_on_the_results": {"doubts": ["HfCp2(OH)2⁻ holds its electron so weakly that more diffuse functions might bind it markedly more."]}, "run_times": ["ωB97X-D3(BJ) relaxations of a neutral species, with its vibrations, and its single points in four functionals and with spin–orbit coupling, and its ions at that structure, its Hartree–Fock orbitals and its dipole in small fields, in PySCF, 2 runs (23 to 25 atoms): 1,813 to 2,370 s each on 16 vCPUs (AMD EPYC).", "search over the ions' shapes, conformers and spins, with the learned potential OrbMol-v2, 4 runs (10 to 25 atoms): 28 to 621 s each on 4 vCPUs (AMD EPYC).", "ωB97X-D3(BJ) relaxations of a cation, with its vibrations, and its single points in four functionals and with spin–orbit coupling, in PySCF, 2 runs (23 to 25 atoms): 2,169 to 2,764 s each on 16 vCPUs (AMD EPYC).", "ωB97X-D3(BJ) relaxations of an anion, with its vibrations, and its single points in four functionals and with spin–orbit coupling, in PySCF, 2 runs (23 to 25 atoms): 2,467 to 2,954 s each on 16 vCPUs (AMD EPYC).", "ωB97X-D3(BJ) relaxations of a neutral species, with its vibrations, and its single points in four functionals and with spin–orbit coupling, and its ions at that structure, its Hartree–Fock orbitals and its dipole in small fields, in PySCF (15 atoms): 1,027 s on 8 vCPUs (AMD EPYC).", "ωB97X-D3(BJ) relaxations of a cation, with its vibrations, and its single points in four functionals and with spin–orbit coupling, in PySCF (15 atoms): 739 s on 8 vCPUs (Intel Xeon).", "ωB97X-D3(BJ) relaxations of an anion, with its vibrations, and its single points in four functionals and with spin–orbit coupling, in PySCF (15 atoms): 1,420 s on 8 vCPUs (AMD EPYC).", "ωB97X-D3(BJ) relaxations of a neutral species, with its vibrations, and its single points in four functionals and with spin–orbit coupling, and its ions at that structure, its Hartree–Fock orbitals and its dipole in small fields, in PySCF, 2 runs (2 to 10 atoms): 21 to 519 s each on 4 vCPUs (AMD EPYC).", "ωB97X-D3(BJ) relaxations of a cation, with its vibrations, and its single points in four functionals and with spin–orbit coupling, in PySCF, 2 runs (2 to 10 atoms): 16 to 537 s each on 4 vCPUs (AMD EPYC).", "ωB97X-D3(BJ) relaxations of an anion, with its vibrations, and its single points in four functionals and with spin–orbit coupling, in PySCF, 2 runs (2 to 10 atoms): 16 to 441 s each on 4 vCPUs (AMD EPYC)."]}